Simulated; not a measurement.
{"film": "amorphous InGaZnO₄ of low density (5.53 g/cm³)", "defect": "one added H", "method": "Plane-wave PAW DFT in VASP 6.6.1, with the potentials In_d, Ga_d_GW, Zn, O and H, at 450 eV, in a periodic amorphous cell of about 72 metal atoms, made self-consistent at the one k-point (¼, ¼, ¼). Each run begins with a rough one in PBEsol, which in a charged cell gives a BRMIX warning, as it starts from neutral atoms. Every run is a single point at a structure that r²SCAN relaxed in our DFT code, in a cell that a learned potential had quenched. A defect's structure is a minimum from a search about one site. It needn't be the lowest there, nor its charge the stable one. The cell has one defect for about 100 O, and a uniform background cancels any charge. Its O are matched to the perfect film's by the least movement, which also names any vacant site, and a distance from the defect is from the nearest of that site and its H. r²SCAN and LAK are meta-GGAs, and HSE06 is a screened hybrid. A quadrupole coupling, as NMR sees it, is C_Q = eQV_zz/h, where V_zz is the largest principal value in size of the electric field gradient at the nucleus, with the atoms at rest and no spin. η is that tensor's asymmetry, from 0 to 1, and near 1 the sign of C_Q means little. Q is 2.85783 for ²H, −25.58 for ¹⁷O, 772 for ¹¹⁵In, 107 for ⁷¹Ga and 122 for ⁶⁷Zn, in mb (Pyykkö, Mol. Phys. 116, 1328, 2018), the last good to 8%. The cores are frozen, so their polarisation is left out. The atoms described are any H, any hydroxyl's O, the nearest metal to any H on metal and, where electrons are trapped, the nearby metal or pair of metals whose spheres gain most s electrons in r²SCAN. Beside an H, those must also match the metals that hold the electrons in our DFT code. If that leaves no O or no metal, the most changed one is added, which is that within 4 Å whose 1s level the defect moves most, up or down. In, Ga and Zn count as bonded to O within 2.65, 2.35 and 2.5 Å, and to H within 2.45, 2.2 and 2.25, and H to O within 1.3.", "film's_making": "The film is modelled by 8 cubic, periodic and stoichiometric cells of 168 atoms, with no surface and no hydrogen of their own. A learned potential cooled each from a melt, at 10 K/ps from 1,900 to 700 K, in a swollen box that it then released, which left it less dense, with wider voids. r²SCAN relaxed the cells to zero pressure, though a cube keeps a shear stress of about 1 GPa, and aged them: it put a vacancy (neutral, and +2) or a proton at each O, or a hydride beside each metal atom, relaxed, undid that and relaxed again, and kept any form that was over 0.04 eV lower with no O–O or metal–metal bond. A wider search can still find lower ones. A sputtered or ALD film isn't made so, and its structure may differ.", "known_errors": "Against PySCF's r²SCAN with all electrons in 11 small molecules, the gradients at In, Ga and Zn were on average 10 to 12% too small with the usual potentials, and 2 to 4% with semicore ones, which free the next s and p shells. With either they were about 4% too small at O, and 3% too large at H. In four cells of amorphous InGaZnO₄, semicore potentials raised In's by 10%, Ga's by 9% and Zn's by 4%. No value here is corrected for that. In five defects' cells with the usual potentials, a cutoff of 600 eV or four k-points moved an element's in r²SCAN by under 1% on average. No larger cell was tried, and no second code has repeated a film.", "lab_check": "Against seven measured couplings of Zn, Ga and O in crystalline oxides and hydroxides, r²SCAN's median miss was 20%, which misses our bar of 15%, LAK's 20% and HSE06's 18%. r²SCAN's were 20 to 26% too small at three Ga, 43% at the one Zn, and up to 17% too large at three O. With semicore potentials, which we tried afterwards, its median miss was 18%. We found none at In or H, or in a film.", "series": "Quadrupole couplings: added H atoms in amorphous InGaZnO₄ of low density (5.53 g/cm³)", "cell": {"name": "cell 2, site 116", "atoms_with_no_defect": "In24 Ga24 Zn24 O96", "side_Å": 12.94, "film's_density_g/cm³": 5.53}, "charge": "−1", "hydrogen_is": "H on metal", "atoms_within_4_Å_of_the_defect_or_described_below,_by_their_numbers_in_this_cell,_xyz_in_Å": "H 168: 0.00 0.00 0.00; Zn 64: 1.04 -0.89 -0.82; Zn 54: -0.16 -1.06 1.74; O 98: -1.33 0.56 2.11; Zn 49: -1.52 1.98 0.80; O 164: -2.53 0.81 -0.60; O 88: 1.00 -2.43 0.78; O 116: 2.75 -0.06 -0.43; O 130: -1.84 -2.11 0.81; O 80: 1.49 0.16 2.66; O 82: 0.50 -2.31 -1.97; Ga 35: -2.97 -0.83 0.07; Ga 27: 2.82 0.38 1.43; Ga 44: -1.84 1.60 -2.15; O 148: -0.06 2.07 -2.52; Ga 47: -0.03 1.46 3.03; In 3: -0.60 -3.31 -0.46; O 85: 0.38 2.86 1.89; O 146: -1.50 3.26 -0.74; O 87: -2.20 0.05 -3.22", "about_this_form": ["This form came from a search for H on metal, which usually isn't the lowest at this charge: in r²SCAN a hydroxyl beside a metal–metal bond is often lower."], "nuclei": [{"nucleus": "²H of atom 168", "is": "an H on metal", "neighbours_(and_how_many_O_each_metal_has)": "Zn at 1.60 Å (3 O), Zn at 2.04 Å (5 O); nearest O at 2.55 and 2.73 Å", "C_Q_MHz": {"r²SCAN": 0.055, "LAK": 0.057, "HSE06": 0.055}, "η": {"r²SCAN": 0.28, "LAK": 0.28, "HSE06": 0.31}}, {"nucleus": "¹⁷O of atom 88", "is": "the most changed O within 4 Å", "neighbours_(and_how_many_O_each_metal_has)": "Ga at 1.82 Å (4 O), Zn at 2.04 Å (5 O), In at 2.20 Å (5 O), Zn at 2.23 Å (3 O)", "from_the_defect_Å": 2.74, "in_the_perfect_film": "Ga at 1.85 Å (4 O), Zn at 1.99 Å (5 O), Zn at 2.06 Å (3 O), In at 2.28 Å (5 O)", "moved_from_there_Å": 0.1, "in_the_perfect_film_in_r²SCAN": {"C_Q_MHz": -3.86, "η": 0.18}, "C_Q_MHz": {"r²SCAN": -4.27, "LAK": -4.06, "HSE06": -4.43}, "η": {"r²SCAN": 0.77, "LAK": 0.75, "HSE06": 0.78}}, {"nucleus": "⁶⁷Zn of atom 64", "is": "the nearest metal to an H on metal", "neighbours": "O at 1.90, 1.94 and 2.23 Å; H at 1.60 Å; nearest metal Zn at 2.84 Å", "from_the_defect_Å": 1.6, "in_the_perfect_film": "O at 1.82, 1.82 and 2.06 Å; nearest metal In at 3.04 Å", "moved_from_there_Å": 0.63, "in_the_perfect_film_in_r²SCAN": {"C_Q_MHz": -50.0, "η": 0.88}, "C_Q_MHz": {"r²SCAN": 37.4, "LAK": 38.0, "HSE06": 38.5}, "η": {"r²SCAN": 0.46, "LAK": 0.44, "HSE06": 0.48}}], "other_atoms_within_4_Å": {"columns": "the atom (and its neighbours), its distance from the defect in Å, C_Q in MHz in the perfect film in r²SCAN, the same here in r²SCAN, LAK and HSE06, and η here in r²SCAN", "rows": ["Zn 54 (5 O and 1 H, was 5 O) 2.04 16.1 15.5 16.0 16.5 0.59", "O 98 (GaZn2) 2.55 3.04 2.95 2.74 3.10 0.29", "Zn 49 (5 O) 2.62 -22.7 -25.4 -25.8 -26.5 0.51", "O 164 (Ga2Zn) 2.72 -5.31 -5.16 -4.92 -5.37 0.48", "O 116 (In2GaZn) 2.79 2.96 1.79 1.74 1.83 0.32", "O 130 (InGaZn2) 2.92 3.80 3.82 3.65 3.97 0.75", "O 80 (InGa2Zn) 3.05 -3.13 -3.37 -3.22 3.52 1.00", "O 82 (InZn2) 3.07 4.49 4.89 4.55 5.06 0.36", "Ga 35 (4 O) 3.08 -16.6 -18.8 -18.9 -19.7 0.18", "Ga 27 (4 O) 3.18 19.9 18.5 18.5 19.2 0.26", "Ga 44 (5 O) 3.25 -14.5 -14.5 -14.5 -15.0 0.68", "O 148 (Ga2Zn) 3.26 4.60 4.80 4.47 4.96 0.36", "Ga 47 (5 O) 3.36 20.7 20.7 21.0 21.7 0.58", "In 3 (5 O) 3.40 -98 118 116 125 0.70", "O 85 (InGaZn2) 3.45 3.64 3.79 3.55 3.96 0.71", "O 146 (InGa2Zn) 3.66 -3.11 -2.94 -2.79 -3.10 0.90", "O 87 (In2Ga) 3.89 5.40 5.35 4.86 5.62 0.42"]}, "run_times": ["r²SCAN ground state, with core levels and field gradients, in VASP, 2 runs (168 to 169 atoms): 649 to 1,280 s each on 16 vCPUs (AMD EPYC, Intel Xeon).", "LAK ground state, with core levels and field gradients, in VASP (169 atoms): 1,508 s on 16 vCPUs (Intel Xeon).", "HSE06 ground state, with core levels and field gradients, in VASP (169 atoms): 3,617 s on 16 vCPUs (Intel Xeon)."]}